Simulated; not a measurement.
{"formula": "Na3Tl3CaBr8", "space_group": "R-3m", "property": "spin–orbit splittings at the band edges", "method": {"name": "r²SCAN with spin–orbit coupling", "program": "dft", "known_error": "In our tests on 11 semiconductors with no atom heavier than tellurium, r²SCAN's split-off energies were typically 5% under the measured ones (in Carrier and Wei, arXiv:cond-mat/0403409), while its gaps are usually too narrow, and its spin splittings have had only one test against measurement (Sakano et al., arXiv:1205.3005)."}, "notes": ["The bands, and so the gap, were made self-consistent with spin–orbit coupling, with no atom moved.", "The crystal has an inversion, which with time reversal keeps every level twofold, so no band's spins are split.", "Coordinates of k are in the reciprocal axes of the conventional cell.", "The remaining notes are on the crystal's structure and ground state.", "Without spin–orbit coupling, the gap in r²SCAN+rVV10 of a halide of Tl or Pb is typically about 10% too narrow.", "With spin–orbit coupling a gap in r²SCAN+rVV10 is usually too narrow, so it needn't be nearer the real one than the gap without."], "structure": {"cell": {"a": 8.522, "c": 23.006}, "sites": [["Na", "9d", 0.5, 0, 0.5], ["Tl", "9e", 0.5, 0, 0], ["Ca", "3b", 0, 0, 0.5], ["Br", "6c", 0, 0, 0.2379], ["Br", "18h", 0.1631, 0.8369, 0.5703]], "relaxed_in": "r²SCAN+rVV10", "starting_structure": "a calculated one from the Alexandria database"}, "values": {"r²SCAN_gap_without_the_coupling_eV": 3.14, "r²SCAN_gap_with_the_coupling_eV": 2.94, "valence_top_at": "zone-boundary point k = (0, 0, 1.5)", "conduction_bottom_at": "Γ", "valence_spin_splitting_meV": 0, "valence_spin_splitting_coefficient_α_eV_Å": 0, "conduction_spin_splitting_meV": 0, "conduction_spin_splitting_coefficient_α_eV_Å": 0}, "ground_state": {"method": "r²SCAN+rVV10", "program": "dft", "energy_above_hull_meV_per_atom": 31, "magnetic_order": "none"}, "notes_on_the_results": {"notes": ["Without the coupling, neither edge is a threefold level that lies clear of the other bands, so no split-off energy is given."]}, "run_times": {"this_property": ["r²SCAN single point, 2 runs (15 atoms): 12 s (25 k-points) and 15 s (108 k-points) on 4 vCPUs (Intel Xeon).", "r²SCAN single point with band energies (15 atoms, 25 k-points, bands at 36 k-points): 11 s on 16 vCPUs (Intel Xeon).", "r²SCAN single point with band energies (15 atoms, 25 k-points, bands at 24 k-points): 23 s on 4 vCPUs (Intel Xeon).", "r²SCAN+SOC single point with band energies (15 atoms, 25 k-points, with a search for the band edges over many further k-points): 11 s on 16 vCPUs (AMD EPYC).", "Together these used 9.2 vCPU-minutes."]}}